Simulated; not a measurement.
{"formula": "GdY2Cu3In3", "space_group": "Amm2", "property": "plasma frequency and Fermi velocity", "method": {"name": "r²SCAN", "program": "The DFT code and BoltzTraP2 26.3.1", "known_error": "In our tests on 28 metals, its plasma frequencies missed the measured ones by 13% in the median and were mostly too high, most of all in the magnets Fe and FeSn, at 1.7 and 2.6 times the measured."}, "notes": ["BoltzTraP2 interpolated the bands from 1802 irreducible k-points. The sums over the Fermi surface are at 300 K, without spin–orbit coupling. The plasma frequency is Drude's, unscreened. All electrons are taken to have one mean free path λ, which isn't calculated. Correlations that make electrons heavier are left out.", "These are the figures of the magnetic order that is given, and can change much with that order.", "The remaining notes are on the crystal's structure and ground state.", "r²SCAN can choose the wrong magnetic order in a metal."], "values": {"plasma_frequency_eV": 3.11, "rms_fermi_velocity_1e5_m_per_s": 4.49, "resistivity_times_mean_free_path_1e-16_ohm_m2": 25.4, "lowest_plasma_frequency_eV": 2.05, "highest_plasma_frequency_eV": 4.39, "resistivity_times_mean_free_path_along_best_axis_1e-16_ohm_m2": 14.1, "resistivity_times_mean_free_path_along_worst_axis_1e-16_ohm_m2": 50.4}, "structure": {"cell": {"a": 3.923, "b": 12.924, "c": 7.477}, "sites": [["Gd", "2a", 0, 0, 0], ["Y", "4d", 0, 0.2053, 0.3836], ["Cu", "2a", 0, 0, 0.588], ["Cu", "4e", 0.5, 0.1674, 0.0884], ["In", "2b", 0.5, 0, 0.3358], ["In", "4e", 0.5, 0.127, 0.7146]], "relaxed_in": "r²SCAN", "starting_structure": "a calculated one from the Open Quantum Materials Database"}, "ground_state": {"method": "r²SCAN", "program": "dft", "energy_above_hull_meV_per_atom": 0, "magnetic_order": "antiferromagnetic"}, "notes_on_the_results": {"notes": ["The plasma frequency is 4.39 eV along a, 2.37 along c and 2.05 along b, with a root mean square of 3.11. On their own k-mesh, these sums have 0.39 states per eV and atom at the Fermi level.", "The resistivity times λ is 14.1 × 10⁻¹⁶ Ω m² along a, 36.8 along c and 50.4 along b, with a harmonic mean of 25.4."]}, "run_times": {"this_property": ["r²SCAN single point with band energies, 14 runs (18 atoms, 256 k-points, spin-polarised): from 52 s (bands at 40 k-points) to 16 min (bands at 361 k-points) on 16 vCPUs, summing to 76 min.", "BoltzTraP2, band interpolation and Boltzmann transport, 5 runs (18 atoms): from 4 s (14 bands, 40 irreducible k-points) to 21 s (16 bands, 1,802 irreducible k-points) on 4 vCPUs (Intel Xeon), summing to 44 s.", "Together these used 20 vCPU-hours."]}}